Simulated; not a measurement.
{"formula": "Sr3GaP3", "space_group": "Cmce", "property": "Seebeck coefficient against doping and temperature", "of": {"carriers": "electrons"}, "method": {"name": "Boltzmann equation at a constant relaxation time, on r²SCAN's bands with spin–orbit coupling and without rVV10", "program": "The DFT code and BoltzTraP2 26.3.1", "known_error": "In our only tests with gaps over 1 eV in r²SCAN, on three oxides and TiCoSb, whose gaps reach 2.2 eV, it fell short of all 14 measured coefficients, typically by a third. Our checks add no k-points between the lines that a note describes, so a value can occasionally be off by several times what they show, above all where many bands cross near an edge, as in a supercell."}, "notes": ["Each mass is that of one parabolic band with as many electrons and the same conductivity or Seebeck coefficient. Those are of the electrons alone, and count the undoped crystal's own among them.", "The values without an axis are for grains of all orientations side by side.", "While one sign of carrier conducts, the coefficient depends on how the relaxation time changes with energy, and not on its length. The second set of values has scattering in proportion to the density of states, which in doped crystals missed measurements by more, nearly always falling short, and sometimes had the wrong sign.", "Doping only moves the Fermi level in the static crystal's bands, which is crude at 10²¹ per cm³. Phonon drag and polarons are left out, and whether the crystal can be so doped or so heated isn't calculated."], "caution": "Some of these results are doubtful; see the notes after them.", "values": {"net_doping_per_cm3": [1e+18, 1e+19, 1e+20, 1e+21], "seebeck_coefficient_microvolt_per_K": {"300 K": [-415, -224, -77, -33], "600 K": [-512, -316, -143, -60], "900 K": [-548, -380, -199, -82]}, "seebeck_coefficient_with_scattering_by_density_of_states_microvolt_per_K": {"300 K": [-366, -177, -40, -7], "600 K": [-451, -256, -83, -12], "900 K": [-494, -307, -123, -21]}, "seebeck_coefficient_by_axis_microvolt_per_K": {"a": {"300 K": [-414, -223, -71, -40], "600 K": [-502, -306, -128, -59], "900 K": [-535, -363, -179, -75]}, "b": {"300 K": [-418, -227, -81, -29], "600 K": [-518, -322, -150, -62], "900 K": [-554, -387, -206, -91]}, "c": {"300 K": [-414, -222, -77, -33], "600 K": [-512, -317, -147, -59], "900 K": [-550, -384, -204, -78]}}, "conductivity_over_relaxation_time_1e18_per_ohm_m_s": {"300 K": [0.05, 0.49, 4.4, 29], "600 K": [0.045, 0.45, 4.1, 28], "900 K": [0.043, 0.4, 3.8, 27]}, "conductivity_over_relaxation_time_by_axis_1e18_per_ohm_m_s": {"a": {"300 K": [0.04, 0.39, 3.4, 16], "600 K": [0.035, 0.35, 3.0, 16], "900 K": [0.031, 0.29, 2.6, 15]}, "b": {"300 K": [0.048, 0.47, 4.5, 30], "600 K": [0.045, 0.45, 4.2, 30], "900 K": [0.044, 0.41, 4.0, 30]}, "c": {"300 K": [0.062, 0.61, 5.3, 40], "600 K": [0.056, 0.55, 5.1, 38], "900 K": [0.053, 0.5, 4.7, 36]}}, "undoped_seebeck_coefficient_microvolt_per_K": {"600 K": -269, "900 K": -251}, "undoped_seebeck_coefficient_with_scattering_by_density_of_states_microvolt_per_K": {"600 K": -656, "900 K": -503}, "undoped_seebeck_coefficient_by_axis_microvolt_per_K": {"a": {"600 K": -418, "900 K": -298}, "b": {"600 K": -319, "900 K": -238}, "c": {"600 K": -158, "900 K": -236}}, "undoped_conductivity_over_relaxation_time_1e18_per_ohm_m_s": {"600 K": 0.00024, "900 K": 0.012}, "undoped_conductivity_over_relaxation_time_by_axis_1e18_per_ohm_m_s": {"a": {"600 K": 0.00016, "900 K": 0.0082}, "b": {"600 K": 0.00023, "900 K": 0.012}, "c": {"600 K": 0.00032, "900 K": 0.015}}, "undoped_carriers_of_each_sign_per_cm3": {"600 K": 3400000000000000.0, "900 K": 2.1e+17}, "fermi_level_above_the_conduction_band_bottom_eV": {"300 K": [-0.06, 0.01, 0.13, 0.43], "600 K": [-0.18, -0.05, 0.11, 0.42], "900 K": [-0.32, -0.14, 0.07, 0.4]}, "conductivity_mass_in_electron_masses": {"300 K": [0.57, 0.57, 0.64, 0.98], "600 K": [0.62, 0.63, 0.69, 1.0], "900 K": [0.7, 0.7, 0.75, 1.0]}, "seebeck_mass_in_electron_masses": {"300 K": [0.54, 0.55, 0.57, 1.1], "600 K": [0.58, 0.58, 0.62, 1.0], "900 K": [0.64, 0.64, 0.68, 0.95]}, "highest_power_factor_over_relaxation_time_1e10_W_per_m_K2_s": {"300 K": 3.2, "600 K": 10, "900 K": 19}, "doping_at_that_power_factor_per_cm3": {"300 K": 1e+21, "600 K": 9e+20, "900 K": 7e+20}, "seebeck_coefficient_at_that_power_factor_microvolt_per_K": {"300 K": -33, "600 K": -65, "900 K": -100}, "with_a_coefficient_of_at_least_100_microvolt_per_K": {"highest_power_factor_over_relaxation_time_1e10_W_per_m_K2_s": {"300 K": 3.0, "600 K": 8.7}, "doping_at_that_power_factor_per_cm3": {"300 K": 4e+19, "600 K": 2e+20}, "seebeck_coefficient_at_that_power_factor_microvolt_per_K": {"300 K": -133, "600 K": -101}}, "gap_of_these_bands_eV": 1.0}, "structure": {"cell": {"a": 18.733, "b": 6.382, "c": 12.385}, "sites": [["Sr", "8f", 0, 0.1781, 0.1492], ["Sr", "16g", 0.1764, 0.1901, 0.8692], ["Ga", "8d", 0.4138, 0, 0], ["P", "8f", 0, 0.2042, 0.3983], ["P", "16g", 0.1588, 0.2044, 0.6199]], "relaxed_in": "r²SCAN+rVV10", "starting_structure": "a measured one from the Crystallography Open Database"}, "ground_state": {"method": "r²SCAN+rVV10", "program": "dft", "energy_above_hull_meV_per_atom": 0, "magnetic_order": "none"}, "notes_on_the_results": {"notes": ["The undoped crystal's own electrons and holes change the coefficient by 10 μV/K or more up to 10¹⁸ per cm³ at 900 K, and the second set's often at heavier doping and lower temperature too. Those values hang on the gap, and on giving electrons and holes the same relaxation time. r²SCAN usually makes a gap too narrow. HSE06 gives these bands a gap of 1.37 eV.", "The bands have a gap of 1.00 eV, against a gap of 1.01 eV without spin–orbit coupling.", "The sums count the calculated bands' states within 1.2 eV of the band edges, with BoltzTraP2's limit on the Fermi function's argument (fd._FD_XMAX) set to 60. For the second set, our script finds the mean squared velocity at each energy in bins of 0.005 meV, on up to eight randomly shifted k-meshes.", "BoltzTraP2 interpolated the bands from 405 k-points that symmetry leaves distinct, and misses further points near the edges by about 1 meV. The crystal's lattice planes lie up to 12.4 Å apart, so each k-point near a band edge was put on a line of 16 across the zone, at right angles to those planes. As a check, the sums were repeated with lines of half as many, and with a Fourier series that is smoother from one line to the next, each time with other random shifts. That changes the given tables of Seebeck coefficients and conductivities by 3% or less, with a coefficient's size taken as at least 86 μV/K and at most 500.", "The undoped values hang on the gap, and the coefficient above all on the assumption that electrons and holes have the same relaxation time. At 600 K they hold only for a perfect crystal, since a real one's defects can outnumber so few carriers. At 300 K so few carriers cross the gap that they aren't given.", "The highest power factor is sought among the dopings of 10¹⁷ to 10²¹ per cm³ that give the coefficient the carriers' own sign, and leave the Fermi level within 0.5 eV of the gap. At 300 K it is still rising at one of those limits. At 300 and 600 K its coefficient is under 100 μV/K in size, so the carriers' own conduction of heat would leave a poor thermoelectric.", "The remaining notes are on the crystal's structure and ground state.", "Learned potentials relaxed some other structures of this formula and put them higher, and DFT didn't calculate them, so one may still be lower.", "At its size, the gap in r²SCAN+rVV10 is typically 20 to 40% too narrow, by our tests, and can be under half the real one."]}, "run_times": {"this_property": ["r²SCAN single point (28 atoms, 12 k-points): 9 s on 4 vCPUs (AMD EPYC).", "r²SCAN single point (28 atoms, 48 k-points): 8 s on 16 vCPUs (AMD EPYC).", "r²SCAN single point with band energies (28 atoms, 12 k-points, bands at 31 k-points): 15 s on 16 vCPUs (AMD EPYC).", "r²SCAN single point with band energies (28 atoms, 12 k-points, bands at 4 k-points): 13 s on 4 vCPUs (AMD EPYC).", "r²SCAN+SOC single point with band energies, 3 runs (28 atoms, 12 k-points): from 21 s (bands at 17 k-points) to 53 s (bands at 58 k-points) on 16 vCPUs (AMD EPYC), summing to 1.9 min.", "r²SCAN+SOC single point with band energies, 2 runs (28 atoms, 12 k-points): 7.1 min (bands at 163 k-points) and 8.0 min (bands at 162 k-points) on 16 vCPUs (Intel Xeon).", "BoltzTraP2, band interpolation and Boltzmann transport, 3 runs (28 atoms, 21 bands): from 10 s to 11 s (both of those: 405 irreducible k-points) on 4 vCPUs (AMD EPYC), summing to 32 s.", "Together these used 4.7 vCPU-hours."]}}